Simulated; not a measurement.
{"formula": "Li3In2(PO4)3", "space_group": "R-3", "property": "dielectric response", "method": {"name": "r²SCAN perturbation theory, at 0 K", "program": "dft", "known_error": "In our tests against measurements, in r²SCAN, electronic permittivities of main-group and closed-shell compounds were typically 4% too high (65 crystals), and static ones under 20 were 4% off (85, mostly measured at room temperature)."}, "notes": ["The indices and the reflectance, at normal incidence, hold well below the gap and above the vibrations, and the polarisability is by Clausius and Mossotti's relation. A single permittivity is a mean over directions, and the single index and the reflectance follow from the mean electronic permittivity. The principal indices are listed lowest first, and the birefringence is their spread.", "Tensors have x along a and y in the plane of a and b, and a Born tensor is that of the atom at its site's listed position, with a row for each direction of the field. An element's sites are numbered in the structure's order.", "The listed frequencies are harmonic, at Γ and transverse, with each degenerate set given once. Stability away from Γ wasn't calculated.", "The remaining notes are on the crystal's structure and ground state.", "The gap in r²SCAN is typically 20 to 30% too narrow, by our tests."], "values": {"static_permittivity": 6.79, "electronic_permittivity": 2.64, "ionic_permittivity": 4.15, "refractive_index": 1.63, "principal_refractive_indices": [1.619, 1.629, 1.629], "birefringence": 0.01, "reflectance_below_the_gap": 0.057, "electronic_polarisability_Å3_per_formula_unit": 20.7, "static_permittivity_tensor": [[6.35, 0, 0], [0, 6.35, 0], [0, 0, 7.67]], "electronic_permittivity_tensor": [[2.65, 0, 0], [0, 2.65, 0], [0, 0, 2.62]], "born_charges_e": [{"site": "Li", "mean": 1.05, "tensor": [[1.07, -0.09, 0.05], [-0.03, 1.12, 0.1], [0.09, 0.07, 0.97]]}, {"site": "In1", "mean": 3.35, "tensor": [[3.51, 0.29, 0], [-0.29, 3.51, 0], [0, 0, 3.03]]}, {"site": "In2", "mean": 3.59, "tensor": [[3.47, 0.22, 0], [-0.22, 3.47, 0], [0, 0, 3.82]]}, {"site": "P", "mean": 3.49, "tensor": [[3.38, -0.52, 0.11], [0.37, 3.56, 0.25], [0.51, 0.04, 3.54]]}, {"site": "O1", "mean": -1.65, "tensor": [[-1.24, 0.39, 0.42], [0.28, -1.57, -0.79], [0.28, -0.71, -2.15]]}, {"site": "O2", "mean": -1.74, "tensor": [[-1.27, 0.17, 0.29], [0.09, -2.59, -0.33], [0.29, -0.54, -1.36]]}, {"site": "O3", "mean": -1.73, "tensor": [[-1.77, 0.31, 0.64], [0.15, -1.46, -0.21], [0.63, -0.25, -1.95]]}, {"site": "O4", "mean": -1.74, "tensor": [[-2.51, 0.31, 0.66], [0.04, -1.37, -0.02], [0.76, -0.14, -1.34]]}], "infrared_active_frequencies_cm-1": [99, 101, 137, 153, 166, 166, 188, 189, 230, 247, 247, 268, 272, 286, 305, 313, 402, 406, 434, 443, 451, 478, 482, 508, 552, 569, 602, 610, 613, 619, 912, 935, 987, 1023, 1029, 1090, 1158, 1238], "permittivity_that_each_adds": [0.04, 0.09, 0.17, 0.52, 0.21, 0.32, 0.09, 0.36, 0.12, 0.06, 0.05, 0.07, 0.11, 0.06, 0.27, 0.35, 0.08, 0.0, 0.16, 0.0, 0.08, 0.01, 0.0, 0.1, 0.03, 0.03, 0.13, 0.02, 0.02, 0.0, 0.08, 0.09, 0.12, 0.05, 0.13, 0.01, 0.06, 0.04], "other_optical_frequencies_cm-1": [91, 100, 108, 127, 130, 147, 157, 182, 191, 220, 222, 243, 248, 259, 284, 289, 318, 318, 405, 415, 437, 443, 464, 471, 482, 524, 554, 582, 604, 610, 623, 629, 908, 924, 985, 1002, 1030, 1083, 1168, 1232], "highest_polar_longitudinal_frequency_cm-1": 1282}, "structure": {"cell": {"a": 8.535, "c": 23.322}, "sites": [["Li", "18f", 0.0193, 0.3781, 0.2137], ["In", "6c", 0, 0, 0.1544], ["In", "6c", 0, 0, 0.3539], ["P", "18f", 0.0007, 0.7033, 0.2489], ["O", "18f", 0.0051, 0.7988, 0.3033], ["O", "18f", 0.0652, 0.8388, 0.5878], ["O", "18f", 0.0783, 0.5684, 0.8654], ["O", "18f", 0.0931, 0.5645, 0.563]], "relaxed_in": "r²SCAN", "starting_structure": "a calculated one from the Materials Project"}, "ground_state": {"method": "r²SCAN", "program": "dft", "energy_above_hull_meV_per_atom": 8, "magnetic_order": "none"}, "notes_on_the_results": {"notes": ["Of the 4.15 that the ions add to the mean permittivity, 0.52 comes from the vibration at 153 cm⁻¹ (kinetic energy 46% O, 31% In and 15% P), 0.36 from that at 189 cm⁻¹ (52% O, 30% In and 13% P) and 0.35 from that at 313 cm⁻¹ (55% O and 37% Li). The lowest vibration that adds 0.1 or more is at 137 cm⁻¹ (43% O, 40% In and 15% P), and adds 0.17. The polar vibrations' mean frequency, weighted by what each adds and taken over inverse squares, is 215 cm⁻¹.", "The lowest optical vibration's kinetic energy is 67% In and 29% O, and the highest one's 64% O and 36% P.", "The structure's symmetry forbids piezoelectricity."]}, "run_times": {"this_property": ["r²SCAN DFPT Γ-point phonons, permittivity and Born charges with their ground state (40 atoms, 25 k-points, further k-points of its own for the field's response): 90 s on 16 vCPUs (Intel Xeon)."]}}